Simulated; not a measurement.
{"formula": "Na7O2Br3", "space_group": "I4/mmm", "property": "spin–orbit splittings at the band edges", "method": {"name": "r²SCAN with spin–orbit coupling", "program": "dft", "known_error": "In our tests on 11 semiconductors with no atom heavier than tellurium, r²SCAN's split-off energies were typically 5% under the measured ones (in Carrier and Wei, arXiv:cond-mat/0403409), while its gaps are usually too narrow, and its spin splittings have had only one test against measurement (Sakano et al., arXiv:1205.3005)."}, "notes": ["The bands, and so the gap, were made self-consistent with spin–orbit coupling, with no atom moved.", "The crystal has an inversion, which with time reversal keeps every level twofold, so no band's spins are split.", "The remaining notes are on the crystal's structure and ground state.", "The gap in r²SCAN is typically 20 to 30% too narrow, by our tests."], "structure": {"cell": {"a": 4.508, "c": 23.898}, "sites": [["Na", "2a", 0, 0, 0], ["Na", "4e", 0, 0, 0.1895], ["Na", "8g", 0, 0.5, 0.0951], ["O", "4e", 0, 0, 0.0953], ["Br", "2b", 0, 0, 0.5], ["Br", "4e", 0, 0, 0.312]], "relaxed_in": "r²SCAN", "starting_structure": "a calculated one, made by putting other elements into a structure from the Materials Project or the Crystallography Open Database and relaxing it with the learned potential PET-OMat"}, "values": {"r²SCAN_gap_without_the_coupling_eV": 2.64, "r²SCAN_gap_with_the_coupling_eV": 2.62, "valence_top_at": "Γ", "conduction_bottom_at": "Γ", "valence_spin_splitting_meV": 0, "valence_spin_splitting_coefficient_α_eV_Å": 0, "conduction_spin_splitting_meV": 0, "conduction_spin_splitting_coefficient_α_eV_Å": 0}, "ground_state": {"method": "r²SCAN", "program": "dft", "energy_above_hull_meV_per_atom": 1, "magnetic_order": "none"}, "notes_on_the_results": {"notes": ["Without the coupling, neither edge is a threefold level that lies clear of the other bands, so no split-off energy is given."]}, "run_times": {"this_property": ["r²SCAN+SOC single point with band energies (12 atoms, 49 k-points, with a search for the band edges over many further k-points): 10 s on 16 vCPUs (AMD EPYC)."]}}